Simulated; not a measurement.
{"formula": "PbFeO3", "space_group": "R-3", "property": "magnetic ground state among collinear orders", "method": {"name": "r²SCAN+U (U = 2.5 eV on Fe)", "program": "dft", "known_error": "On oxides and halides with a U in our tests, it told rightly whether a magnet has a net moment or is an antiferromagnet in 158 of 184, missed measured ordered moments by 0.3 μB on average, and gave an order to 10 of 11 that really have none. Its competing phases and elements may have used any of our builds. Put on one zero, their energies agreed within 0.13 meV per atom in nine of ten, but about one magnetic run in fifty ended in another state."}, "notes": ["The moments are spins alone, and a site's is that within a sphere whose radius is about 0.4 of its atom's shortest bond.", "The values with spin–orbit coupling rest on a further run, with no atom moved and the spins started along c. All the others leave it out.", "Moments that are too large can reverse the polarisation's sign, as they do in iron."], "caution": "Some of these results are doubtful; see the notes after them.", "structure": {"cell": {"a": 5.416, "c": 15.283}, "sites": [["Pb", "6c", 0, 0, 0.1314], ["Fe", "6c", 0, 0, 0.3445], ["O", "18f", 0.0151, 0.3886, 0.9263]], "relaxed_in": "r²SCAN+U (U = 2.5 eV on Fe)", "starting_structure": "a calculated one from the Alexandria database"}, "values": {"magnetic_order": "ferromagnetic", "kind_of_order_is_decided_in_this_method": true, "net_moment_μB_per_formula_unit": 4.11, "magnetisation_T": 0.74, "site_moments_μB": {"Pb": -0.09, "Fe": 3.92}, "spin_polarisation_at_fermi_level_percent": -69, "with_spin_orbit": {"sizes_of_spin_moments_μB": {"Fe": 3.92}, "net_spin_moment_μB_per_formula_unit": 4.1}, "without_it_on_the_same_k_points": {"sizes_of_spin_moments_μB": {"Fe": 3.92}, "net_spin_moment_μB_per_formula_unit": 4.11}, "list_of_orders": [{"order": "parallel spins", "energy_meV_per_magnetic_atom": 0}, {"order": "spins opposed in none of the Fe–Fe pairs at 3.15 Å and half at 4.75 Å", "energy_meV_per_magnetic_atom": 45}, {"order": "spins opposed in all of the Fe–Fe pairs at 3.15 Å and none at 4.75 Å", "energy_meV_per_magnetic_atom": 52}, {"order": "spins opposed in all of the Fe–Fe pairs at 3.15 Å and all at 4.75 Å", "energy_meV_per_magnetic_atom": 60}]}, "measured": ["Measured on PbFeO3 (charge-ordered orthorhombic perovskite superstructure, Cmcm): ordered moment 3.8 μB (for Fe, 2 K, neutron powder diffraction)."], "ground_state": {"method": "r²SCAN+U", "program": "dft", "energy_above_hull_meV_per_atom": 144}, "notes_on_the_results": {"notes": ["By their coarse meshes of k-points, the list's energies can be several meV off.", "The polarisation is averaged over about 0.1 eV, and is negative since it favours the minority spin.", "This is the lowest state found from ten collinear starts. The list's distances and energies, per Fe, are from rougher runs with fewer k-points, on the structure relaxed from parallel spins. With the two compared states relaxed and with the full k-points, the best other state (spins opposed in all of the pairs at 3.15 Å and none at 4.75 Å) lies 35 meV per Fe higher. The list leaves out further states, from +81 up.", "The electrons with a U may settle in several states, and this is the lowest that a search found in this cell.", "It isn't a half-metal: the minority spin has a gap of 1.56 eV, but the Fermi level lies 0.13 eV below it.", "The crystal comes out as a metal with its U, which suits insulators: a U favours moments, and an order of charges or orbitals that would open a gap can be missed."]}}